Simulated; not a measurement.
{"material": "monolayer WS₂ on HfSiS", "family": "contacts to monolayer semiconductors", "design": {"channel": "WS2", "contact": "HfSiS", "face": null}, "system": "monolayer WS₂ on HfSiS", "channel": "WS₂", "contact": "HfSiS", "contact_structure": "ZrSiS type", "contact_face": "(001)", "method": "One unstrained sheet on a slab of the contact, relaxed in r²SCAN+rVV10 by our DFT code, with 0.1 eV of Gaussian smearing, from a structure that the learned potential PET-MAD had chosen and relaxed. The free sheet's HSE06 band edges, with spin–orbit shifts from r²SCAN in VASP, are placed by the electrostatic potential at the sheet's innermost atoms. The values are the cells' weighted mean.", "check_against_measurements": {"summary": "Against published spectra of 18 monolayers on clean conductors (such as those of Bruix et al.), hole barriers were 0.20 eV off (root mean square, and 0.64 at worst), and the change from one channel to another 0.13 eV off, while three monolayer transistors' electron barriers (Xing et al. and Liu et al.) were 0.16 to 0.63 eV under the calculated ones. The change from one contact to another is much less sure: in those spectra it was 0.23 eV off, no better than predicting no change (0.20), and in devices, mostly of thicker flakes that were calculated as one sheet, it was 0.34 eV off against 0.42, a gain that rests on one laboratory's series, with only 5 of 14 large calculated changes measured at half their size or more. One more measured contact gave no result, as its relaxation didn't settle. A later comparison, with one spectrum each of MoSSe, WSSe, PtTe₂, phosphorene, arsenene and PbI₂ (such as that of Sakano et al.), was worse: their hole barriers were 0.38 eV off (0.73 for phosphorene), and a change of channel 0.41 eV, against 0.73 for predicting none. Beyond those, only the dichalcogenides of Mo and W, PtSe₂, InSe and GaSe were compared. The other properties, the metallic compounds and most of the other contacts weren't.", "properties": {"electron barrier": {"bar": "missed, with an error of 0.23 eV in a change of contact in spectra, against 0.20 for predicting no change, though it met the bar in devices and, over all the spectra, for a change of channel", "least_change_taken_as_resolved": "0.45 eV"}, "hole barrier": {"bar": "missed, with an error of 0.23 eV in a change of contact in spectra, against 0.20 for predicting no change, though it met the bar in devices and, over all the spectra, for a change of channel", "least_change_taken_as_resolved": "0.45 eV"}}, "failed": {"a barrier's change between two contacts, against spectra": "an error in a change of 0.23 eV, against a bar of 0.40 and 0.20 for predicting no change, though it beat that against devices"}}, "limits": "This is an ideal, clean and static contact to an undoped sheet, unlike a metal that is evaporated straight onto one. The free sheet's edges are moved rigidly, which leaves out the contact's screening of the gap and the mixing of their states. Barriers read from transistors can be far lower. Only pure Fe, Co and Ni have spin, and no charge density wave is looked for. The sheet can shift one thin slab's work function by up to about 0.3 eV.", "definitions": "The electron barrier is the sheet's conduction edge less the Fermi level, and the hole barrier the Fermi level less its valence edge. The spacing is between the two facing planes of atoms. The work of separation parts the two without letting either relax.", "free_sheet": {"structure": "2H", "lattice_A": [3.17, 3.17], "ionisation_energy_eV": 5.89, "electron_affinity_eV": 3.823}, "values": {"electron_barrier_eV": 1.014, "hole_barrier_eV": 1.052, "work_function_of_slab_underside_eV": 4.782, "vacuum_level_change_on_adding_sheet_eV": 0.066, "rigid_work_of_separation_J_per_m2": 0.294, "spacing_between_outer_planes_A": 3.328}, "cells": [{"contact_thickness": "2 layers", "contact_strains": [0.0272, -0.0055], "area_A2": 139.2, "weight": 1, "values": {"electron_barrier_eV": 1.014, "hole_barrier_eV": 1.052, "work_function_of_slab_underside_eV": 4.782, "vacuum_level_change_on_adding_sheet_eV": 0.066, "rigid_work_of_separation_J_per_m2": 0.294, "spacing_between_outer_planes_A": 3.328}, "largest_force_eV_per_A": 0.002, "structure_from_learned_potential": {"cell_A": [[-3.17, 10.98, 0.0], [-12.678, 0.0, 0.0], [0.0, 0.0, 34.534]], "symbols": ["W", "S", "S", "W", "S", "S", "W", "S", "S", "W", "S", "S", "W", "S", "S", "W", "S", "S", "W", "S", "S", "W", "S", "S", "W", "S", "S", "W", "S", "S", "W", "S", "S", "W", "S", "S", "W", "S", "S", "W", "S", "S", "W", "S", "S", "W", "S", "S", "S", "S", "S", "S", "S", "S", "S", "S", "S", "S", "S", "Hf", "Hf", "Hf", "Hf", "Hf", "Hf", "Hf", "Hf", "Hf", "Hf", "Hf", "Si", "Si", "Si", "Si", "Si", "Si", "Si", "Si", "Si", "Si", "Si", "Si", "Si", "Si", "Si", "Si", "Si", "Si", "Si", "Si", "Si", "Si", "Hf", "Hf", "Hf", "Hf", "Hf", "Hf", "Hf", "Hf", "Hf", "Hf", "Hf", "S", "S", "S", "S", "S", "S", "S", "S", "S", "S", "S", "S", "S", "S", "S", "S", "S", "S", "S", "S", "S", "S", "Hf", "Hf", "Hf", "Hf", "Hf", "Hf", "Hf", "Hf", "Hf", "Hf", "Hf", "Si", "Si", "Si", "Si", "Si", "Si", "Si", "Si", "Si", "Si", "Si", "Si", "Si", "Si", "Si", "Si", "Si", "Si", "Si", "Si", "Si", "Si", "Hf", "Hf", "Hf", "Hf", "Hf", "Hf", "Hf", "Hf", "Hf", "Hf", "Hf", "S", "S", "S", "S", "S", "S", "S", "S", "S", "S", "S"], "positions_A": [[-16.323, 6.747, 25.911], [-16.325, 8.575, 27.475], [-16.32, 8.579, 24.343], [-17.908, 9.492, 25.917], [-17.903, 11.321, 27.479], [-17.915, 11.325, 24.347], [-19.494, 12.237, 25.929], [-19.481, 14.069, 27.488], [-19.508, 14.068, 24.361], [-21.079, 14.981, 25.946], [-21.06, 16.816, 27.499], [-21.099, 16.807, 24.379], [-13.153, 6.75, 25.937], [-13.168, 8.577, 27.505], [-13.131, 8.588, 24.387], [-14.738, 9.494, 25.927], [-14.753, 11.32, 27.494], [-14.716, 11.33, 24.374], [-16.323, 12.237, 25.917], [-16.336, 14.064, 27.485], [-16.303, 14.072, 24.361], [-17.907, 14.982, 25.911], [-17.916, 16.809, 27.478], [-17.894, 16.814, 24.348], [-9.982, 6.748, 25.97], [-9.986, 8.579, 27.534], [-9.982, 8.574, 24.406], [-11.567, 9.495, 25.965], [-11.576, 11.324, 27.53], [-11.564, 11.326, 24.403], [-13.153, 12.241, 25.958], [-13.164, 14.068, 27.525], [-13.143, 14.077, 24.402], [-14.739, 14.986, 25.948], [-14.752, 16.813, 27.516], [-14.721, 16.824, 24.397], [-6.817, 6.744, 25.96], [-6.796, 8.583, 27.512], [-6.836, 8.566, 24.395], [-8.402, 9.488, 25.969], [-8.383, 11.327, 27.522], [-8.416, 11.307, 24.405], [-9.985, 12.233, 25.974], [-9.973, 14.071, 27.529], [-9.993, 14.052, 24.409], [-11.568, 14.98, 25.975], [-11.564, 16.814, 27.534], [-11.571, 16.802, 24.409], [-6.046, 8.986, 21.086], [-4.028, 5.986, 21.095], [-2.015, 2.992, 21.098], [-0.001, -0.003, 21.091], [-10.946, 9.977, 21.103], [-8.933, 6.994, 21.099], [-6.916, 4.006, 21.088], [-4.897, 1.01, 21.083], [-13.831, 7.977, 21.086], [-11.811, 4.976, 21.088], [-9.792, 1.982, 21.095], [-6.48, 6.488, 20.132], [-4.462, 3.494, 20.133], [-2.445, 0.499, 20.137], [-3.598, 8.482, 20.138], [-11.377, 7.484, 20.133], [-9.361, 4.49, 20.132], [-7.345, 1.496, 20.131], [-8.498, 9.482, 20.132], [-1.582, 5.487, 20.137], [-12.242, 2.492, 20.134], [-13.393, 10.477, 20.133], [-5.041, 7.487, 18.012], [-3.024, 4.493, 18.011], [-1.008, 1.498, 18.011], [-14.839, 9.482, 18.011], [-9.94, 8.485, 18.011], [-7.923, 5.492, 18.01], [-5.906, 2.497, 18.01], [-7.058, 10.482, 18.011], [-12.822, 6.488, 18.011], [-10.804, 3.493, 18.011], [-8.788, 0.499, 18.011], [-7.492, 7.985, 18.021], [-5.475, 4.991, 18.02], [-3.457, 1.996, 18.02], [-4.61, 9.981, 18.021], [-12.39, 8.982, 18.021], [-10.373, 5.988, 18.021], [-8.356, 2.994, 18.021], [-6.34, -0.0, 18.021], [-2.594, 6.986, 18.021], [-13.255, 3.991, 18.021], [-11.238, 0.996, 18.021], [-6.051, 8.983, 15.89], [-4.034, 5.989, 15.89], [-2.017, 2.994, 15.89], [0.0, 0.0, 15.89], [-10.949, 9.982, 15.89], [-8.932, 6.987, 15.89], [-6.915, 3.993, 15.89], [-4.898, 0.998, 15.89], [-13.831, 7.985, 15.89], [-11.814, 4.991, 15.89], [-9.797, 1.996, 15.89], [-6.483, 6.488, 15.009], [-4.466, 3.494, 15.009], [-2.449, 0.499, 15.009], [-3.602, 8.484, 15.009], [-11.382, 7.486, 15.009], [-9.365, 4.492, 15.009], [-7.348, 1.497, 15.009], [-8.5, 9.482, 15.009], [-1.585, 5.49, 15.009], [-12.246, 2.495, 15.009], [-13.398, 10.481, 15.009], [-6.051, 8.983, 13.09], [-4.034, 5.989, 13.09], [-2.017, 2.994, 13.09], [0.0, 0.0, 13.09], [-10.949, 9.982, 13.09], [-8.932, 6.987, 13.09], [-6.915, 3.993, 13.09], [-4.898, 0.998, 13.09], [-13.831, 7.985, 13.09], [-11.814, 4.991, 13.09], [-9.797, 1.996, 13.09], [-6.483, 6.488, 12.211], [-4.466, 3.494, 12.211], [-2.449, 0.499, 12.211], [-3.602, 8.484, 12.211], [-11.382, 7.486, 12.211], [-9.365, 4.492, 12.211], [-7.348, 1.497, 12.211], [-8.5, 9.482, 12.211], [-1.585, 5.49, 12.211], [-12.246, 2.495, 12.211], [-13.398, 10.481, 12.211], [-5.042, 7.486, 10.082], [-3.026, 4.492, 10.082], [-1.008, 1.497, 10.082], [-14.839, 9.482, 10.082], [-9.941, 8.484, 10.082], [-7.924, 5.49, 10.082], [-5.907, 2.495, 10.082], [-7.059, 10.481, 10.082], [-12.822, 6.488, 10.082], [-10.805, 3.494, 10.082], [-8.788, 0.499, 10.082], [-7.492, 7.985, 10.082], [-5.475, 4.991, 10.082], [-3.458, 1.996, 10.082], [-4.61, 9.982, 10.082], [-12.39, 8.983, 10.082], [-10.373, 5.989, 10.082], [-8.356, 2.994, 10.082], [-6.339, 0.0, 10.082], [-2.593, 6.987, 10.082], [-13.254, 3.993, 10.082], [-11.238, 0.998, 10.082], [-6.051, 8.983, 7.965], [-4.034, 5.989, 7.965], [-2.017, 2.994, 7.965], [0.0, 0.0, 7.965], [-10.949, 9.982, 7.965], [-8.932, 6.987, 7.965], [-6.915, 3.993, 7.965], [-4.898, 0.998, 7.965], [-13.831, 7.985, 7.965], [-11.814, 4.991, 7.965], [-9.797, 1.996, 7.965], [-6.483, 6.488, 7.0], [-4.466, 3.494, 7.0], [-2.449, 0.499, 7.0], [-3.602, 8.484, 7.0], [-11.382, 7.486, 7.0], [-9.365, 4.492, 7.0], [-7.348, 1.497, 7.0], [-8.5, 9.482, 7.0], [-1.585, 5.49, 7.0], [-12.246, 2.495, 7.0], [-13.398, 10.481, 7.0]]}, "structure_after_dft": {"cell_A": [[-3.17, 10.98, 0.0], [-12.678, 0.0, 0.0], [0.0, 0.0, 34.534]], "symbols": ["W", "S", "S", "W", "S", "S", "W", "S", "S", "W", "S", "S", "W", "S", "S", "W", "S", "S", "W", "S", "S", "W", "S", "S", "W", "S", "S", "W", "S", "S", "W", "S", "S", "W", "S", "S", "W", "S", "S", "W", "S", "S", "W", "S", "S", "W", "S", "S", "S", "S", "S", "S", "S", "S", "S", "S", "S", "S", "S", "Hf", "Hf", "Hf", "Hf", "Hf", "Hf", "Hf", "Hf", "Hf", "Hf", "Hf", "Si", "Si", "Si", "Si", "Si", "Si", "Si", "Si", "Si", "Si", "Si", "Si", "Si", "Si", "Si", "Si", "Si", "Si", "Si", "Si", "Si", "Si", "Hf", "Hf", "Hf", "Hf", "Hf", "Hf", "Hf", "Hf", "Hf", "Hf", "Hf", "S", "S", "S", "S", "S", "S", "S", "S", "S", "S", "S", "S", "S", "S", "S", "S", "S", "S", "S", "S", "S", "S", "Hf", "Hf", "Hf", "Hf", "Hf", "Hf", "Hf", "Hf", "Hf", "Hf", "Hf", "Si", "Si", "Si", "Si", "Si", "Si", "Si", "Si", "Si", "Si", "Si", "Si", "Si", "Si", "Si", "Si", "Si", "Si", "Si", "Si", "Si", "Si", "Hf", "Hf", "Hf", "Hf", "Hf", "Hf", "Hf", "Hf", "Hf", "Hf", "Hf", "S", "S", "S", "S", "S", "S", "S", "S", "S", "S", "S"], "positions_A": [[-16.322, 6.747, 25.957], [-16.322, 8.575, 27.521], [-16.322, 8.58, 24.39], [-17.908, 9.492, 25.964], [-17.901, 11.322, 27.524], [-17.915, 11.323, 24.394], [-19.493, 12.237, 25.974], [-19.48, 14.069, 27.532], [-19.508, 14.067, 24.405], [-21.078, 14.981, 25.987], [-21.061, 16.815, 27.544], [-21.098, 16.808, 24.42], [-13.152, 6.752, 25.979], [-13.166, 8.578, 27.548], [-13.132, 8.589, 24.426], [-14.736, 9.495, 25.968], [-14.75, 11.32, 27.537], [-14.716, 11.331, 24.414], [-16.321, 12.238, 25.96], [-16.332, 14.064, 27.528], [-16.305, 14.073, 24.402], [-17.906, 14.982, 25.956], [-17.913, 16.808, 27.522], [-17.897, 16.816, 24.393], [-9.981, 6.749, 26.011], [-9.985, 8.579, 27.575], [-9.982, 8.576, 24.446], [-11.566, 9.497, 26.006], [-11.575, 11.325, 27.572], [-11.563, 11.328, 24.443], [-13.151, 12.243, 25.998], [-13.163, 14.07, 27.565], [-13.143, 14.078, 24.44], [-14.737, 14.988, 25.989], [-14.75, 16.814, 27.557], [-14.722, 16.825, 24.435], [-6.815, 6.745, 26.001], [-6.796, 8.581, 27.556], [-6.835, 8.568, 24.435], [-8.399, 9.489, 26.011], [-8.383, 11.326, 27.565], [-8.415, 11.309, 24.445], [-9.983, 12.235, 26.014], [-9.972, 14.07, 27.571], [-9.992, 14.054, 24.448], [-11.566, 14.981, 26.014], [-11.563, 16.814, 27.574], [-11.57, 16.804, 24.447], [-6.046, 8.991, 21.091], [-4.03, 5.992, 21.097], [-2.018, 2.995, 21.1], [-0.005, -0.003, 21.096], [-10.949, 9.976, 21.104], [-8.936, 6.996, 21.103], [-6.919, 4.01, 21.096], [-4.898, 1.013, 21.09], [-13.834, 7.974, 21.091], [-11.813, 4.972, 21.092], [-9.794, 1.978, 21.099], [-6.484, 6.492, 20.124], [-4.466, 3.498, 20.126], [-2.449, 0.502, 20.128], [-3.602, 8.483, 20.129], [-11.381, 7.485, 20.125], [-9.364, 4.491, 20.125], [-7.348, 1.497, 20.124], [-8.502, 9.484, 20.124], [-1.585, 5.486, 20.128], [-12.246, 2.491, 20.126], [-13.398, 10.478, 20.125], [-5.042, 7.487, 18.003], [-3.025, 4.492, 18.003], [-1.009, 1.497, 18.004], [-14.84, 9.481, 18.004], [-9.941, 8.484, 18.004], [-7.925, 5.491, 18.004], [-5.907, 2.497, 18.004], [-7.059, 10.482, 18.004], [-12.822, 6.486, 18.004], [-10.805, 3.492, 18.004], [-8.788, 0.498, 18.004], [-7.492, 7.986, 18.013], [-5.474, 4.992, 18.013], [-3.457, 1.997, 18.013], [-4.61, 9.982, 18.013], [-12.39, 8.982, 18.014], [-10.373, 5.988, 18.014], [-8.356, 2.994, 18.014], [-6.339, 0.001, 18.014], [-2.593, 6.986, 18.013], [-13.255, 3.991, 18.013], [-11.238, 0.997, 18.013], [-6.051, 8.983, 15.866], [-4.034, 5.989, 15.866], [-2.017, 2.994, 15.866], [0.0, 0.0, 15.866], [-10.949, 9.982, 15.866], [-8.932, 6.987, 15.866], [-6.915, 3.993, 15.866], [-4.898, 0.998, 15.866], [-13.831, 7.985, 15.866], [-11.814, 4.991, 15.866], [-9.797, 1.996, 15.866], [-6.483, 6.488, 14.996], [-4.466, 3.494, 14.996], [-2.449, 0.499, 14.996], [-3.602, 8.484, 14.996], [-11.382, 7.486, 14.996], [-9.365, 4.492, 14.996], [-7.348, 1.497, 14.996], [-8.5, 9.482, 14.996], [-1.585, 5.49, 14.996], [-12.246, 2.495, 14.996], [-13.398, 10.481, 14.996], [-6.051, 8.983, 13.087], [-4.034, 5.989, 13.087], [-2.017, 2.994, 13.087], [0.0, 0.0, 13.087], [-10.949, 9.982, 13.087], [-8.932, 6.987, 13.087], [-6.915, 3.993, 13.087], [-4.898, 0.998, 13.087], [-13.831, 7.985, 13.087], [-11.814, 4.991, 13.087], [-9.797, 1.996, 13.087], [-6.483, 6.488, 12.218], [-4.466, 3.494, 12.218], [-2.449, 0.499, 12.218], [-3.602, 8.484, 12.218], [-11.382, 7.486, 12.218], [-9.365, 4.492, 12.218], [-7.348, 1.497, 12.218], [-8.5, 9.482, 12.218], [-1.585, 5.49, 12.218], [-12.246, 2.495, 12.218], [-13.398, 10.481, 12.218], [-5.042, 7.486, 10.074], [-3.026, 4.492, 10.074], [-1.008, 1.497, 10.074], [-14.839, 9.482, 10.074], [-9.941, 8.484, 10.074], [-7.924, 5.49, 10.074], [-5.907, 2.495, 10.074], [-7.059, 10.481, 10.074], [-12.822, 6.488, 10.074], [-10.805, 3.494, 10.074], [-8.788, 0.499, 10.074], [-7.492, 7.985, 10.074], [-5.475, 4.991, 10.074], [-3.458, 1.996, 10.074], [-4.61, 9.982, 10.074], [-12.39, 8.983, 10.074], [-10.373, 5.989, 10.074], [-8.356, 2.994, 10.074], [-6.339, 0.0, 10.074], [-2.593, 6.987, 10.074], [-13.254, 3.993, 10.074], [-11.238, 0.998, 10.074], [-6.051, 8.983, 7.956], [-4.034, 5.989, 7.956], [-2.017, 2.994, 7.956], [0.0, 0.0, 7.956], [-10.949, 9.982, 7.956], [-8.932, 6.987, 7.956], [-6.915, 3.993, 7.956], [-4.898, 0.998, 7.956], [-13.831, 7.985, 7.956], [-11.814, 4.991, 7.956], [-9.797, 1.996, 7.956], [-6.483, 6.488, 6.976], [-4.466, 3.494, 6.976], [-2.449, 0.499, 6.976], [-3.602, 8.484, 6.976], [-11.382, 7.486, 6.976], [-9.365, 4.492, 6.976], [-7.348, 1.497, 6.976], [-8.5, 9.482, 6.976], [-1.585, 5.49, 6.976], [-12.246, 2.495, 6.976], [-13.398, 10.481, 6.976]]}}], "run_times": ["starting structure from the learned potential PET-MAD (180 atoms): 58 s on 16 vCPUs (AMD EPYC).", "r²SCAN+rVV10 relaxation in our DFT code (180 atoms): 1,628 s on 60 vCPUs (AMD EPYC).", "r²SCAN+rVV10 single point in our DFT code (180 atoms): 295 s on 60 vCPUs (AMD EPYC).", "r²SCAN+rVV10 single points on the whole and its two parts in our DFT code (180 atoms): 584 s on 60 vCPUs (AMD EPYC)."]}